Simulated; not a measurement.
{"formula": "CsRb2K3Cl6", "space_group": "C2/m", "property": "effective masses", "method": {"name": "r²SCAN+rVV10 without spin–orbit coupling or phonons, as the bare bands' conductivity masses, averaged over each edge's carriers at 300 K", "program": "The DFT code and BoltzTraP2 26.3.1", "known_error": "We have no test on bands as narrow as its holes', whose masses depend strongly on the functional, and whose real carriers often hop as small polarons, while in our tests the electrons' masses of 12 semiconductors were 8% off HSE06's."}, "notes": ["A carrier's mass is the harmonic mean over directions.", "The distance to the next band is the least at one k-point, among the states within 0.1 eV of the edge.", "The remaining notes are on the crystal's structure and ground state.", "The gap of a halide in r²SCAN+rVV10 is typically 25 to 35% too narrow, by our tests."], "values": {"electron_mass_mₑ": 0.44, "electron_masses_by_direction_mₑ": {"at 24° from [10−1]": 0.45, "across that direction": 0.44}, "electron_density_of_states_mass_mₑ": 0.44, "effective_density_of_conduction_states_at_300_K_per_cm3": 7.3e+18, "conduction_bottom_at": "Γ", "distance_to_the_next_conduction_band_eV": 0.74, "hole_mass_mₑ": 4.7, "hole_masses_by_direction_mₑ": {"at 16° from c": 4.0, "along b": 4.9, "at 16° from the normal to the bc plane": 5.5}, "hole_density_of_states_mass_mₑ": 7.4, "effective_density_of_valence_states_at_300_K_per_cm3": 5e+20, "valence_top_at": "Γ", "distance_to_the_next_valence_band_eV": 0.0}, "structure": {"cell": {"a": 19.944, "b": 4.544, "c": 9.176, "beta": 103.82}, "sites": [["Cs", "2a", 0, 0, 0], ["Rb", "4i", 0.3326, 0, 0.6655], ["K", "2c", 0, 0, 0.5], ["K", "4i", 0.3339, 0, 0.169], ["Cl", "4i", 0.164, 0, 0.5897], ["Cl", "4i", 0.1739, 0, 0.0781], ["Cl", "4i", 0.4973, 0, 0.2701]], "relaxed_in": "r²SCAN+rVV10", "starting_structure": "a calculated one from the Alexandria database"}, "ground_state": {"method": "r²SCAN+rVV10", "program": "dft", "energy_above_hull_meV_per_atom": 17, "magnetic_order": "none"}, "run_times": {"this_property": ["r²SCAN+rVV10 single point with band energies, 5 runs (12 atoms, 24 k-points): from 14 s (bands at 40 k-points) to 19 s (bands at 320 k-points) on 16 vCPUs, summing to 82 s.", "BoltzTraP2, band interpolation and Boltzmann transport (12 atoms, 15 bands, 518 irreducible k-points): 8 s on 4 vCPUs (Intel Xeon).", "Together these used 22 vCPU-minutes."]}}